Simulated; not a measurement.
{"formula": "CuMg2GaSe4", "space_group": "I-42m", "property": "electronic permittivity and Born charges", "method": {"name": "HSE06 perturbation theory, with the ions held, on the structure from r²SCAN", "program": "dft", "known_error": "In our tests of HSE06 on 19 crystals without moments, the electronic permittivity was typically 2% from the measured one, and at worst 35% too low."}, "notes": ["The indices and the reflectance, at normal incidence, hold well below the gap and above the vibrations, and the polarisability is by Clausius and Mossotti's relation. A single permittivity is a mean over directions, and the single index and the reflectance follow from the mean electronic permittivity. The principal indices are listed lowest first, and the birefringence is their spread.", "Tensors have x along a and y in the plane of a and b, and a Born tensor is that of the atom at its site's listed position, with a row for each direction of the field.", "The structure's stability wasn't tested in HSE06.", "The remaining notes are on the crystal's structure and ground state.", "r²SCAN puts Cu's and Ag's filled d levels too high, so such a compound's gap is typically 0.6 to 1.1 eV too narrow, and can close."], "caution": "Some of these results are doubtful; see the notes after them.", "values": {"electronic_permittivity": 5.61, "refractive_index": 2.37, "principal_refractive_indices": [2.327, 2.389, 2.389], "birefringence": 0.062, "reflectance_below_the_gap": 0.165, "electronic_polarisability_Å3_per_formula_unit": 27.8, "electronic_permittivity_tensor": [[5.71, 0, 0], [0, 5.71, 0], [0, 0, 5.41]], "born_charges_e": [{"site": "Cu", "mean": 0.9, "tensor": [[1.0, 0, 0], [0, 1.0, 0], [0, 0, 0.68]]}, {"site": "Mg", "mean": 1.92, "tensor": [[1.77, 0.23, 0], [-0.23, 1.77, 0], [0, 0, 2.22]]}, {"site": "Ga", "mean": 2.61, "tensor": [[2.74, 0, 0], [0, 2.74, 0], [0, 0, 2.33]]}, {"site": "Se", "mean": -1.84, "tensor": [[-1.82, -0.14, 0.36], [-0.14, -1.82, 0.36], [0.21, 0.21, -1.87]]}]}, "structure": {"cell": {"a": 5.779, "c": 11.509}, "sites": [["Cu", "2a", 0, 0, 0], ["Mg", "4d", 0, 0.5, 0.25], ["Ga", "2b", 0, 0, 0.5], ["Se", "8i", 0.2481, 0.2481, 0.3837]], "relaxed_in": "r²SCAN", "starting_structure": "a calculated one, made by putting other elements into a structure from the Materials Project or the Crystallography Open Database and relaxing it with the learned potential PET-OMat"}, "ground_state": {"method": "r²SCAN", "program": "dft", "energy_above_hull_meV_per_atom": 30, "magnetic_order": "none"}, "notes_on_the_results": {"notes": ["Where the gap without exact exchange is narrow or closed, as it is here, HSE06's electronic permittivity can be far off."]}, "run_times": {"this_property": ["HSE06 single point (8 atoms, 75 k-points): 29 s on 16 vCPUs (AMD EPYC).", "HSE06 DFPT permittivity and Born charges with their ground state (8 atoms, 75 k-points, 144-point k-mesh for the field's response in a reduced basis, 1,440-point k-mesh for the sum of the electric susceptibility, 2×2×2 k-mesh for the exact exchange in that response): 33 min on 32 vCPUs (Intel Xeon).", "Together these used 18 vCPU-hours."]}}